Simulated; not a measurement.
{"formula": "La2Y3Rh2", "space_group": "C2/m", "property": "magnetic ground state among collinear orders", "method": {"name": "r²SCAN", "program": "dft", "known_error": "On metals with no moment on V to Ni or in an f shell in our tests, it told rightly whether a magnet has a net moment or is an antiferromagnet in 4 of 7, gave moments to 7 of 18 that have no magnetic order, and made weak magnets' moments several times too large. Its competing phases and elements may have used any of our builds. Put on one zero, their energies agreed within 0.13 meV per atom in nine of ten, but about one magnetic run in fifty ended in another state."}, "notes": ["The polarisation is averaged over about 0.1 eV."], "caution": "Some of these results are doubtful; see the notes after them.", "structure": {"cell": {"a": 12.432, "b": 3.806, "c": 9.263, "beta": 115.46}, "sites": [["La", "4i", 0.3286, 0, 0.1978], ["Y", "2a", 0, 0, 0], ["Y", "4i", 0.1173, 0, 0.4198], ["Rh", "4i", 0.3206, 0, 0.7552]], "relaxed_in": "r²SCAN", "starting_structure": "a calculated one from the Alexandria database"}, "values": {"magnetic_order": "ferromagnetic", "kind_of_order_is_decided_in_this_method": false, "net_moment_μB_per_formula_unit": 0.32, "magnetisation_T": 0.019, "spin_polarisation_at_fermi_level_percent": 4}, "ground_state": {"method": "r²SCAN", "program": "dft", "energy_above_hull_meV_per_atom": 15}, "notes_on_the_results": {"notes": ["The magnetic order is undecided, since a rougher run with opposed spins, which are slight within the atomic spheres, ended near or below parallel spins and wasn't followed up. The values are for the lowest of the other states. The moment lies between the atoms. DFT often gives a metal weak moments that the real one lacks, so this one's may not be real.", "No state is clearly lower than this one, of those found from nine collinear starts. One rougher run, whose opposed spins are slight within the atomic spheres, ended 0.3 meV per magnetic atom below parallel spins, and isn't counted among the other states. The atoms that count as magnetic here are all of the La and 2/3 of the Y."]}}